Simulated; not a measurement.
{"formula": "PdCu3N", "space_group": "Pm-3m", "property": "Bader charges", "method": {"name": "r²SCAN, with Bader's analysis of the density", "program": "our DFT code", "known_error": "In our tests on over 100 crystals, our DFT code's and VASP's mean charges of an element differed by 0.01 e in the median, and by about 0.3 e at most, in perchlorates, where our DFT code's match a calculation with all the electrons."}, "notes": ["A Bader charge is not an oxidation state: in a salt it's usually smaller, and in an alloy it also counts how the atoms share the space.", "Our own script averages the atoms' charges, and gives any maximum of the density on a bond between two like atoms of a non-metal or metalloid to those atoms.", "Electrons between the atoms, as in an electride, count as an atom's unless the density has a maximum there."], "caution": "The crystal's structure or ground state is in some doubt; see the notes after the results.", "structure": {"cell": {"a": 3.843}, "sites": [["Pd", "1a", 0, 0, 0], ["Cu", "3c", 0, 0.5, 0.5], ["N", "1b", 0.5, 0.5, 0.5]], "relaxed_in": "r²SCAN", "starting_structure": "a calculated one from the Open Quantum Materials Database"}, "values": {"mean_charges_e": {"Pd": -0.39, "Cu": 0.55, "N": -1.27}, "mean_basin_volumes_Å3": {"Pd": 17.4, "Cu": 10.3, "N": 8.5}}, "ground_state": {"method": "r²SCAN", "program": "our DFT code", "energy_above_hull_meV_per_atom": 131, "magnetic_order": "none"}, "notes_on_the_results": {"notes": ["The remaining notes are on the crystal's structure and ground state.", "The ground state's bands, in r²SCAN, touch or overlap only slightly, and that functional can close a real gap."]}, "run_times": {"this_property": ["Our DFT code, r²SCAN single point with Bader charges (5 atoms, 1,458 k-points): 11 s on 4 vCPUs (Intel Xeon)."]}}